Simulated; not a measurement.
{"formula": "NaTl3Cu4Te2O12", "space_group": "C2/m", "property": "dielectric response", "method": {"name": "r²SCAN finite displacements for the vibrations and the Born charges, by forces and Berry phases, and HSE06 perturbation theory for the electronic permittivity, at 0 K, in its magnetic order", "program": "dft", "known_error": "In our tests of this method on magnetic insulators in which HSE06 gave a value, most of them with a U, the electronic permittivity was typically 5% from the measured one (12 crystals, whose mean errors reached 10%), and the static one typically 7% (15, many measured at room temperature, whose mean errors reached 21%)."}, "notes": ["Perturbation theory here doesn't take r²SCAN with spin, so the electronic permittivity is HSE06's, on the same structure.", "The indices and the reflectance, at normal incidence, hold well below the gap and above the vibrations, and the polarisability is by Clausius and Mossotti's relation. A single permittivity is a mean over directions, and the single index and the reflectance follow from the mean electronic permittivity. The principal indices are listed lowest first, and the birefringence is their spread.", "Tensors have x along a and y in the plane of a and b, and a Born tensor is that of the atom at its site's listed position, with a row for each direction of the field. An element's sites are numbered in the structure's order.", "The listed frequencies are harmonic, at Γ and transverse, with each degenerate set given once. Stability away from Γ wasn't calculated.", "The values leave out spin–orbit coupling.", "The remaining notes are on the crystal's structure and ground state.", "r²SCAN binds monovalent Cu in oxides too weakly against divalent Cu and the metal, by about 0.1 eV for each Cu atom in our test against measurement. So it makes Cu₂O unstable against CuO and Cu, though the real one is stable.", "r²SCAN can choose the wrong magnetic order, or give one to a crystal that really has none."], "caution": "Some of these results are doubtful; see the notes after them.", "values": {"static_permittivity": null, "electronic_permittivity": 4.54, "ionic_permittivity": null, "refractive_index": 2.13, "principal_refractive_indices": [2.028, 2.153, 2.209], "birefringence": 0.18, "reflectance_below_the_gap": 0.131, "electronic_polarisability_Å3_per_formula_unit": 39.9, "static_permittivity_tensor": null, "electronic_permittivity_tensor": [[4.12, 0, 0.04], [0, 4.64, 0], [0.04, 0, 4.88]], "born_charges_e": [{"site": "Na", "mean": 1.21, "tensor": [[1.36, 0, 0.01], [0, 0.97, 0], [0.06, 0, 1.3]]}, {"site": "Tl1", "mean": 1.98, "tensor": [[2.92, 0, 0.24], [0, 1.27, 0], [0.23, 0, 1.76]]}, {"site": "Tl2", "mean": 1.96, "tensor": [[2.43, 0, 0.8], [0, 1.88, 0], [0.88, 0, 1.57]]}, {"site": "Cu", "mean": 1.93, "tensor": [[1.17, 0.06, -0.24], [-0.01, 2.11, 0.3], [-0.26, 0.53, 2.51]]}, {"site": "Te", "mean": 4.89, "tensor": [[4.12, 0, -0.22], [0, 5.64, 0], [-0.79, 0, 4.9]]}, {"site": "O1", "mean": -2.2, "tensor": [[-2.2, 0, -0.42], [0, -2.39, 0], [0.11, 0, -2.03]]}, {"site": "O2", "mean": -1.91, "tensor": [[-1.94, 0, 0.25], [0, -1.74, 0], [0.34, 0, -2.05]]}, {"site": "O3", "mean": -1.95, "tensor": [[-1.68, 0.28, -0.25], [0.28, -1.85, -0.03], [-0.4, 0.01, -2.32]]}, {"site": "O4", "mean": -2.15, "tensor": [[-1.76, -0.48, 0.21], [-0.41, -2.52, 0.22], [0.32, 0.28, -2.15]]}], "infrared_active_frequencies_cm-1": [25, 27, 43, 56, 61, 76, 78, 104, 121, 160, 184, 197, 199, 215, 230, 245, 281, 298, 314, 335, 342, 434, 446, 446, 459, 502, 512, 522, 533, 577, 605, 624, 691], "permittivity_that_each_adds": null, "other_optical_frequencies_cm-1": [40, 52, 56, 96, 96, 117, 124, 127, 148, 206, 229, 247, 250, 284, 291, 348, 364, 396, 422, 437, 456, 487, 499, 521, 539, 545, 588, 601, 627, 696], "highest_polar_longitudinal_frequency_cm-1": 712}, "structure": {"cell": {"a": 13.003, "b": 9.377, "c": 5.236, "beta": 104.82}, "sites": [["Na", "2a", 0, 0, 0], ["Tl", "2b", 0, 0.5, 0], ["Tl", "4h", 0, 0.2501, 0.5], ["Cu", "8j", 0.2368, 0.1639, 0.2594], ["Te", "4i", 0.2128, 0, 0.764], ["O", "4i", 0.1116, 0, 0.4352], ["O", "4i", 0.3046, 0, 0.1333], ["O", "8j", 0.1415, 0.1505, 0.9062], ["O", "8j", 0.1981, 0.3567, 0.352]], "relaxed_in": "r²SCAN", "starting_structure": "a calculated one from the Materials Project"}, "ground_state": {"method": "r²SCAN", "program": "dft", "energy_above_hull_meV_per_atom": 10, "magnetic_order": "antiferromagnetic"}, "notes_on_the_results": {"notes": ["The static permittivity is too unsure to count as a result. A polar vibration, at 25 cm⁻¹, is too near zero to tell whether the crystal would distort, since for such a vibration a real frequency under 59 cm⁻¹ can't be told from an imaginary one. As calculated, the static permittivity would be 34.3 along b, and from 17.1 to 20.3 in the plane of a and c, with a mean of 23.9. The polar vibrations' mean frequency, weighted by what each adds and taken over inverse squares, is only roughly 38 cm⁻¹.", "The lowest optical vibration's kinetic energy is 70% Tl and 11% Te, and the highest one's 93% O.", "Where the gap without exact exchange is narrow or closed, as it is here, HSE06's electronic permittivity can be far off.", "The structure's symmetry forbids piezoelectricity.", "For comparison, the crystal was relaxed again and calculated wholly in PBEsol, with a U of 7 eV on Cu. Its volume there is 1.0% smaller. Its gap on the k-mesh is then 1.33 eV. That gives a mean electronic permittivity of 5.86 and no firm static one, with the lowest vibration at 20 cm⁻¹. That relaxation, and any run in PBEsol with phonons or Berry phases, count in this record's times, but not in its values.", "The remaining notes are on the crystal's structure and ground state.", "Without a U, the gap in r²SCAN of a compound with moments on an open d shell can be several times too narrow."]}, "run_times": {"this_property": ["r²SCAN finite-difference Γ-point phonons with their ground state (44 atoms, 45 k-points, spin-polarised): 47 min on 16 vCPUs (Intel Xeon).", "r²SCAN single point with Berry-phase polarisation, 38 runs (44 atoms, 5×5×5 k-mesh, spin-polarised): 1.7 to 7.4 min each on 16 vCPUs, summing to 3.0 h.", "HSE06 single point (44 atoms, 16 k-points, spin-polarised): 3.6 min on 16 vCPUs (Intel Xeon).", "HSE06 DFPT permittivity and Born charges with their ground state (44 atoms, 16 k-points, further k-points of its own for the field's response, spin-polarised): 49 min on 32 vCPUs (Intel Xeon).", "PBEsol+U single point, 2 runs (44 atoms, 18 k-points, spin-polarised): 10 to 16 s each on 16 vCPUs.", "PBEsol+U search for the lowest filling of the orbitals (44 atoms, 4 k-points, spin-polarised, light settings): 28 s on 4 vCPUs (Intel Xeon).", "PBEsol+U relaxation, 2 runs (44 atoms, spin-polarised): 18 s (60 k-points, 2 steps) and 28 s (18 k-points, 8 steps) on 16 vCPUs.", "PBEsol+U single point with band energies, 2 runs (44 atoms, 60 k-points, spin-polarised): 22 s (bands at 18 k-points) and 42 s (bands at 59 k-points) on 16 vCPUs (AMD EPYC).", "PBEsol+U DFPT Γ-point phonons, permittivity and Born charges with their ground state (44 atoms, 45 k-points, further k-points of its own for the field's response, spin-polarised): 21 min on 16 vCPUs (Intel Xeon).", "Together these used 94 vCPU-hours."]}}